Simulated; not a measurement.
{"formula": "B2CS", "space_group": "I-42d", "property": "point defect", "of": {"defect": "N on C's site"}, "method": {"name": "HSE06 supercell at one k-point, with the atoms held where r²SCAN left them after a search in PBEsol, and corrected for its size", "program": "VASP 6.6.1, with our DFT code for the band gap and the permittivities, and pydefect 0.10.1 for the correction"}, "notes": ["Charges from +1 to −1 were calculated, in a supercell of 96 atoms whose images lie 9.7 Å apart. There, at one mean-value k-point, away from Γ, VASP relaxed eight defect structures with PBEsol, and then, with r²SCAN, the best at each charge that the defect held. A relaxation stops, often at its first step in the second functional, once it is predicted to gain under 4 meV more in the first or 8 meV in the second, and that gain is counted. One that runs out of steps may have up to 50 meV left. The size correction (after Kumagai and Oba) uses a static permittivity of 8.2 to 9.3 by axis.", "Only the nearest neighbours are listed, so longer bonds may be left out.", "A shallow level's depth isn't the hybrid's own, since the model takes its mass and permittivity from the study in r²SCAN.", "The remaining notes are on the crystal's structure and ground state.", "The gap in r²SCAN is typically 20 to 30% too narrow, by our tests."], "caution": "Some of these results are doubtful; see the notes after them.", "values": {"host_band_gap_eV": 2.22, "stable_charges": [1, 0], "transition_levels": [{"charges": "+1/0", "above_valence_band_eV": 2.15, "below_conduction_band_eV": 0.07, "kind": "shallow donor"}]}, "structure": {"cell": {"a": 4.149, "c": 8.201}, "sites": [["B", "8d", 0.1853, 0.25, 0.125], ["C", "4a", 0, 0, 0], ["S", "4b", 0, 0, 0.5]], "relaxed_in": "r²SCAN", "starting_structure": "a calculated one from the Alexandria database"}, "ground_state": {"method": "r²SCAN", "program": "our DFT code", "energy_above_hull_meV_per_atom": 75, "magnetic_order": "none"}, "notes_on_the_results": {"notes": ["VASP then ran HSE06 on two of the defect's structures and on the perfect cell, with the atoms held. Those are the states that were stable in r²SCAN or might become so, and the hybrid hasn't tested any other charge. The valence-band top is the perfect cell's highest level, moved by r²SCAN's step from its k-point to the true top, and the gap of 2.2 eV is HSE06's by our DFT code.", "As the Fermi level rises through the gap, the defect's charge goes from +1 to 0. (+1/0) is shallow: no deeper state of its electron was found, and a hydrogen-like model with a calculated band mass of 0.39 free-electron masses binds it by roughly 0.066 eV. No negative state was found to be stable in the gap.", "Counting from the valence-band top, the study from r²SCAN's energies, in the same gap, has (+1/0) shallow, about 0.066 eV from the conduction-band bottom by a hydrogen-like model.", "At a charge of +1, it has 4 B at 1.65 Å, where C had 4 B at 1.65 Å.", "In HSE06 some of the charge is in a band at a charge of 0, so that state is left out.", "At a charge of −1 the extra electrons spread widely from each of the search's usual starting structures that settled in PBEsol, whose conduction band lies too low. So two distorted starting structures were relaxed again at a k-point where that band lies 0.48 eV higher. The lowest structure that kept those electrons localised was relaxed in r²SCAN at the usual k-point, and kept them there too.", "These further numbers aren't settled. A state at a charge of 0 isn't counted, since some of the charge is in a band. If it is counted, then by HSE06's own states, at +1 and 0, (+1/0) lies 0.07 eV below the conduction-band bottom. The energy of so spread an electron depends on the cell. At its one k-point, the perfect crystal's lowest empty level lies 0.34 eV above the conduction-band bottom, and the electron gains up to 0.15 eV by exchange with itself."], "on_the_method": {"known_error": "Twenty donors' levels were 0.13 eV from measured ones on average, but the eight deeper than 0.1 eV were 0.3 off and the worst 1.2."}}, "run_times": {"this_property": ["Our DFT code, r²SCAN single point (8 atoms, 128 k-points): 4 s on 4 vCPUs (Intel Xeon).", "Our DFT code, HSE06 single point with band energies (8 atoms, 147 k-points, bands at 1 k-point): 2.6 min on 16 vCPUs (Intel Xeon).", "Our DFT code, r²SCAN single point with band energies (8 atoms, 245 k-points, bands at 4 k-points): 5 s on 4 vCPUs (Intel Xeon).", "Our DFT code, r²SCAN DFPT Γ-point phonons, permittivity and Born charges with their ground state (8 atoms, 200 k-points, 11×11×11 k-mesh for the density and further k-points of its own for the field's response): 18 s on 16 vCPUs (AMD EPYC).", "pydefect, finite-size charge corrections, 9 runs: 2 to 3 s each on 4 vCPUs, summing to 19 s.", "Its runs, timed or not, include those on the perfect crystal, and the semilocal search for the defect's structures."]}}